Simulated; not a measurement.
{"formula": "CoTiO3", "space_group": "R-3", "property": "the optical frequencies, with the atoms that move in each", "method": {"name": "lattice dynamics at Γ, starting from the crystal as relaxed in RPBE", "program": "our DFT code", "run_in": "RPBE", "as_run": ["Our DFT code calculated the vibrations at Γ by perturbation theory in RPBE, for the relaxed crystal, in its magnetic order."], "in_general": "The harmonic frequencies at the zone centre of the primitive cell are calculated in the ground state's own method and magnetic order, for a metal or an insulator. They leave out the longitudinal shift, anharmonicity and the rest of the zone, so they can't show that a crystal is stable. Against 15 or more crystals' measurements, r²SCAN's and HSE06's highest frequency was typically 2 or 3% off, more if soft. Our DFT code gives the force constants, or VASP the forces on displaced atoms, from which our own scripts take them. The scripts impose the crystal's symmetry and the acoustic sum rule, and find the modes."}, "notes": ["Our DFT code calculated the vibrations at Γ by perturbation theory in RPBE, for the relaxed crystal, in its magnetic order."], "structure": {"cell": {"a": 5.117, "c": 14.163}, "sites": [["Co", "6c", 0, 0, 0.1461], ["Ti", "6c", 0, 0, 0.3557], ["O", "18f", 0.0167, 0.3674, 0.9206]], "relaxed_in": "RPBE", "starting_structure": "a measured one from the Crystallography Open Database"}, "values": {"lowest_optical_vibration_at_Γ_in_cm⁻¹": 138, "highest_vibration_at_Γ_without_the_longitudinal_shift_in_cm⁻¹": 626}, "notes_on_the_results": {"notes": ["Optical vibrations at Γ in cm⁻¹, each with the element that has the largest share of its kinetic energy: 138 (92% Co), 165 (×2, 90% Co), 202 (×2, 42% Co), 210 (52% Co), 214 (90% Ti), 248 (×2, 96% O), 255 (×2, 72% O), 289 (×2, 49% O), 339 (65% O), 357 (100% O), 374 (×2, 93% O), 419 (×2, 65% O), 423 (64% O), 425 (100% O), 459 (×2, 87% O), 547 (×2, 87% O), 621 (94% O), 626 (98% O). In a polar crystal these are the transverse frequencies.", "Each element's frequency in cm⁻¹, if one of its atoms moved in every primitive cell, all in step, with the other atoms held, as a root mean square over sites and directions: Co 179, Ti 304 and O 405. The root mean square of all the frequencies at Γ, with the three acoustic ones as zero, is 351 cm⁻¹."]}, "run_times": {"this_calculation": ["Our DFT code, RPBE DFPT Γ-point phonons with their ground state (20 atoms, 242 k-points, spin-polarised): 3.3 h on 16 vCPUs (AMD EPYC)."]}}